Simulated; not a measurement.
{"formula": "Ag2MgPdF6", "space_group": "C2/m", "property": "refractive index and optical absorption", "method": {"name": "r²SCAN by independent particles, moved to HSE06's gap, without excitons, local fields, phonons or spin–orbit coupling", "program": "dft", "known_error": "In our tests on 54 crystals with direct gaps over 1.2 eV, it missed the refractive index measured below the gap by 3% on average, while Abbe numbers were about a quarter too high, and absorption near the edge was often only half the measured."}, "notes": ["If this gap lies between the filled and the empty d levels of Pd, excitations within that shell can absorb light far below it.", "The onsets share the error of HSE06's gap. We have no test on such crystals, and in our tests on nine compounds of Pd, Pt or Ir without moments, none an oxide, fluoride or chloride, HSE06 missed the measured gap by 0.3 eV on average, either way.", "Coordinates of k are in the reciprocal axes of the conventional cell.", "The remaining notes are on the crystal's structure and ground state.", "r²SCAN puts Cu's and Ag's filled d levels too high, so such a compound's gap is typically 1 to 2 eV too narrow, and can close."], "caution": "Some of these results are doubtful; see the notes after them.", "values": {"refractive_index_at_long_wavelengths": 1.76, "electronic_permittivity": 3.11, "refractive_index_at_589_nm": 1.81, "refractive_index_at_589_nm_by_polarisation": {"along b": 1.78, "at 26° from a": 1.79, "at 42° from c": 1.87}, "birefringence_at_long_wavelengths": 0.062, "birefringence_at_589_nm": 0.087, "abbe_number": 17, "onset_of_direct_absorption_at_1_per_μm_eV": 3.29, "onset_above_band_gap_eV": 0.07, "onset_of_direct_absorption_at_10_per_μm_eV": 3.35, "direct_absorption_at_589_nm_per_μm": 0, "efficiency_of_an_ideal_solar_cell_0.5_μm_thick_by_direct_absorption_percent": 2.2}, "structure": {"cell": {"a": 10.553, "b": 5.428, "c": 4.789, "beta": 106.04}, "sites": [["Ag", "4i", 0.282, 0, 0.7692], ["Mg", "2a", 0, 0, 0], ["Pd", "2d", 0, 0.5, 0.5], ["F", "4i", 0.1695, 0, 0.2862], ["F", "8j", 0.0799, 0.2562, 0.8008]], "relaxed_in": "r²SCAN", "starting_structure": "a calculated one from the Alexandria database"}, "ground_state": {"method": "r²SCAN", "program": "dft", "energy_above_hull_meV_per_atom": 29, "magnetic_order": "none"}, "notes_on_the_results": {"notes": ["Every transition is moved up by 1.75 eV, which makes the least direct gap 3.29 eV, as in HSE06. The band gap in HSE06 is 3.21 eV, and without phonons nothing is absorbed between the two.", "The transition across r²SCAN's least direct gap, at the zone-boundary point k = (0.5, 0.5, 0), is forbidden or nearly so: its Kane energy 2|p|²/m is under 0.01 eV. No transition at that point up to 3.0 eV higher has a mean Kane energy of 1 eV. But absorption is strong just above that gap, so the transition across the least direct gap doesn't describe the edge.", "The polarisations' onsets lie close together: their spread, from where one reaches 1 per μm to where all do, is 0.06 eV.", "Up to 10 eV, the mean ε₂, smoothed, has 5 peaks, of which the lowest in energy and the most prominent are 1.2 at 3.7 eV, 2.0 at 6.5 eV, 2.3 at 7.0 eV and 3.6 at 8.8 eV.", "The shift exceeds the gap that it corrects, so the strength of the absorption near the edge is uncertain."]}, "run_times": {"this_property": ["HSE06 single point with band energies (10 atoms, 135 k-points, bands at 8 k-points): 32 s on 16 vCPUs (AMD EPYC).", "r²SCAN single point with independent-particle optics, 2 runs (10 atoms, 135 k-points): 14 s (1 k-point for the optics, 20 empty bands) and 3.6 min (35 empty bands) on 4 vCPUs (AMD EPYC).", "Together these used 24 vCPU-minutes."]}}